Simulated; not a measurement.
{"formula": "Ag2GeF6", "space_group": "P2_1/c", "property": "band gap under pressure", "method": {"name": "r²SCAN, from cells of slightly less and more volume with the shape and atoms relaxed, at 0 K", "program": "dft", "known_error": "In our tests of r²SCAN on nine mostly stiff crystals without moments, the gap's dE/d ln V was on average 1.0 eV from the measured one and its dE/dP 7 meV per GPa, though a soft crystal's error per GPa can be many times that."}, "notes": ["The remaining notes are on the crystal's structure and ground state.", "The crystal lies 6 meV per atom above another structure of this formula, one from Alexandria in space group P2_1/c too but with its atoms arranged differently.", "r²SCAN puts Cu's and Ag's filled d levels too high, so such a compound's gap is typically 1 to 2 eV too narrow, and can close."], "structure": {"cell": {"a": 5.76, "b": 5.705, "c": 9.539, "beta": 125.2}, "sites": [["Ag", "4e", 0.2754, 0.0441, 0.761], ["Ge", "2a", 0, 0, 0], ["F", "4e", 0.1223, 0.0342, 0.2206], ["F", "4e", 0.2257, 0.7463, 0.0575], ["F", "4e", 0.2872, 0.1852, 0.0399]], "relaxed_in": "r²SCAN", "starting_structure": "a calculated one from the Alexandria database"}, "values": {"gap_slope_with_pressure_meV_per_GPa": 151, "gap_slope_with_log_volume_eV": -1.24, "least_direct_gap_slope_with_log_volume_eV": -1.34, "hydrostatic_bulk_modulus_GPa": 8.3}, "ground_state": {"method": "r²SCAN", "program": "dft", "energy_above_hull_meV_per_atom": 6, "band_gap_eV": 2.65, "magnetic_order": "none"}, "notes_on_the_results": {"notes": ["With 2% less and more volume (steps of 0.02 in ln V), and the shape and atoms relaxed, the pressure changes by +0.18 and −0.15 GPa, which is a bulk modulus of 8.3 GPa. Each 1% of volume changes a by −0.19%, b by 0.87% and c by −0.20%, and the angles too.", "The r²SCAN gap changes by +24 meV when squeezed and by −26 meV when stretched, so dE/d ln V is −1.24 eV and dE/dP is 150.6 meV per GPa.", "The least direct gap changes by +27 meV when squeezed and by −26 meV when stretched, so its dE/d ln V is −1.34 eV and its dE/dP is 163.0 meV per GPa."]}, "run_times": {"this_property": ["r²SCAN relaxation in a fixed cell, 9 runs (18 atoms, 150 k-points): from 10 s (1 step) to 28 s (4 steps) on 16 vCPUs (AMD EPYC), summing to 3.1 min.", "r²SCAN single point with band energies, 3 runs (18 atoms, 36 k-points, bands at 59 k-points): 7 to 8 s each on 16 vCPUs (AMD EPYC), summing to 22 s.", "Together these used 55 vCPU-minutes."]}}